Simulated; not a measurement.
{"formula": "CaRh4O8", "space_group": "R-3m", "property": "Bader charges", "method": {"name": "r²SCAN, with Bader's analysis of the density", "program": "our DFT code", "known_error": "In our tests on over 100 crystals, our DFT code's and VASP's mean charges of an element differed by 0.01 e in the median, and by about 0.3 e at most, in perchlorates, where our DFT code's match a calculation with all the electrons."}, "notes": ["Sites are numbered by element in the order of the structure's list, and are given only where an element's atoms differ by 0.05 e or more.", "A Bader charge is not an oxidation state: in a salt it's usually smaller, and in an alloy it also counts how the atoms share the space.", "Our own script averages the atoms' charges, and gives any maximum of the density on a bond between two like atoms of a non-metal or metalloid to those atoms.", "Electrons between the atoms, as in an electride, count as an atom's unless the density has a maximum there."], "values": {"mean_charges_e": {"Ca": 1.64, "Rh": 1.47, "O": -0.94}, "charges_of_unlike_sites_e": {"Rh1": 1.52, "Rh2": 1.45, "O1": -0.85, "O2": -0.97}, "mean_basin_volumes_Å3": {"Ca": 12.5, "Rh": 11.9, "O": 13.5}}, "structure": {"cell": {"a": 6.118, "c": 15.831}, "sites": [["Ca", "3a", 0, 0, 0], ["Rh", "3b", 0, 0, 0.5], ["Rh", "9d", 0.5, 0, 0.5], ["O", "6c", 0, 0, 0.2227], ["O", "18h", 0.1664, 0.8336, 0.103]], "relaxed_in": "r²SCAN", "starting_structure": "a calculated one from the Alexandria database"}, "ground_state": {"method": "r²SCAN", "program": "our DFT code", "energy_above_hull_meV_per_atom": 85, "magnetic_order": "none"}, "run_times": {"this_property": ["Our DFT code, r²SCAN single point with Bader charges (13 atoms, 8×8×8 k-mesh): 24 s on 4 vCPUs (AMD EPYC)."]}}